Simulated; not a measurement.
{"material": "amorphous Al₆₆Ca₂₀Si₁₄ oxynitride with 17% N", "nominal_atomic_percent": {"Al": 28.03, "Ca": 8.49, "N": 9.78, "O": 47.75, "Si": 5.95}, "how_its_cells_were_made": "The learned potential PET-MAD-S 1.6 cooled 6 melts of about 100 atoms (starting temperature 3500 to 3900 K) at 77 to 87 K/ps, with its pressure corrected to DFT's, to 45% of their starting temperature, and then to 300 K in a few ps. VASP, in r²SCAN+rVV10 without spin, then relaxed each glass's atoms and volume at 0 K. Springs kept the hot anions from pairing. So fast a quench leaves more disorder than a real glass has, and the composition may really crystallise or unmix.", "cell": "Number 5 of 6. One cell's values scatter about the glass's.", "atoms_in_the_cell": {"Al": 28, "Ca": 8, "N": 10, "O": 47, "Si": 6}, "structure": {"method": "A learned potential's quench, last relaxed in r²SCAN+rVV10 by our DFT code.", "cubic_cell_side_angstrom": 10.544, "positions_angstrom": {"Al": [[6.36, 1.14, 0.61], [8.59, 0.03, 8.03], [9.31, 2.06, 10.0], [8.88, 7.99, 1.06], [2.95, 5.41, 10.2], [4.73, 4.03, 1.81], [10.45, 6.9, 9.43], [8.03, 7.33, 4.01], [6.54, 4.97, 6.09], [5.24, 7.55, 4.36], [8.01, 4.97, 9.06], [0.64, 9.63, 2.04], [6.2, 9.25, 2.05], [4.0, 2.4, 9.97], [9.95, 9.28, 5.45], [6.34, 9.04, 9.8], [7.37, 5.46, 1.77], [1.85, 8.6, 7.25], [0.99, 3.32, 5.79], [5.77, 1.91, 3.24], [1.3, 6.84, 1.77], [0.56, 1.3, 4.26], [5.36, 6.66, 8.73], [4.81, 9.2, 7.17], [8.68, 2.94, 7.06], [4.84, 4.13, 7.84], [1.55, 1.88, 1.26], [3.81, 4.81, 4.53]], "Ca": [[3.27, 9.49, 10.32], [1.29, 2.23, 8.54], [8.83, 0.91, 2.49], [8.09, 7.34, 7.03], [1.11, 6.93, 4.71], [4.07, 2.01, 6.02], [3.09, 9.89, 4.03], [6.93, 0.02, 5.16]], "N": [[2.91, 6.58, 1.01], [8.1, 4.09, 5.76], [1.21, 0.69, 2.65], [3.79, 5.61, 8.52], [10.29, 3.14, 4.06], [9.46, 7.6, 5.01], [6.46, 5.31, 8.0], [5.52, 5.66, 1.88], [6.01, 8.25, 8.14], [10.03, 0.52, 9.01]], "O": [[9.48, 9.38, 1.98], [0.72, 8.45, 8.61], [1.05, 9.66, 0.29], [1.5, 8.29, 2.8], [10.48, 7.01, 0.65], [4.85, 0.87, 4.29], [5.36, 10.13, 0.37], [5.04, 7.45, 10.37], [4.68, 8.28, 2.36], [7.21, 8.56, 0.76], [3.82, 6.49, 4.24], [4.73, 4.48, 6.02], [5.36, 0.35, 7.11], [3.78, 3.96, 0.27], [7.46, 2.13, 4.02], [2.8, 1.33, 0.07], [3.23, 9.34, 7.98], [9.23, 8.55, 9.82], [7.11, 0.02, 9.0], [5.5, 2.45, 1.53], [8.0, 4.33, 2.94], [8.06, 1.61, 0.53], [6.61, 0.39, 2.37], [2.0, 4.39, 4.58], [0.63, 5.62, 2.85], [9.27, 6.08, 8.46], [10.35, 2.58, 6.85], [1.97, 6.89, 6.85], [1.85, 1.77, 5.4], [1.38, 5.74, 9.25], [7.82, 5.29, 0.15], [1.89, 3.38, 2.15], [8.65, 3.29, 8.83], [8.75, 9.46, 6.76], [9.71, 0.26, 4.6], [3.54, 2.85, 8.34], [5.89, 2.76, 7.35], [6.63, 6.49, 5.06], [0.3, 2.48, 0.16], [4.61, 8.78, 5.48], [6.73, 8.61, 3.74], [8.28, 6.87, 2.35], [5.64, 1.82, 9.6], [7.8, 1.37, 7.17], [1.2, 9.24, 5.76], [1.72, 4.27, 7.1], [4.58, 3.55, 3.54]], "Si": [[8.46, 3.5, 4.21], [4.55, 6.92, 1.36], [2.23, 5.62, 7.79], [10.5, 9.58, 9.63], [0.99, 4.11, 3.24], [6.28, 1.33, 8.08]]}}, "density": {"method": "The volume that VASP's r²SCAN+rVV10 gave after the learned potential's quench.", "known_error": "It was 4% from the measured density (root mean square) in 45 oxide glasses and dense films.", "g_per_cm3": 3.03}, "thermal_conductivity": {"method": "Calculated by the harmonic theory of Allen and Feldman, in r²SCAN+rVV10 without spin, by our plane-wave PAW DFT code. That relaxed the cell's atoms again at its volume, to 0.003 eV/Å, and found its force constants by perturbation theory, at 500 eV and Γ. They were interpolated to 4×4×4 wavevectors, with the long-ranged forces of the Born charges. A mode's diffusivity sums its couplings to the others by the heat flux, and we gave that sum's delta function a Gaussian's standard deviation of 1.4 meV, which is four spacings of the lower half of the modes. The modes have Bose–Einstein statistics, and the structure is frozen at every temperature. Anharmonicity, the long free paths of sound waves, any electrons' heat and a film's interfaces are left out.", "known_error": "It usually reads low, and it failed its check on films. For about 55 bulk oxide glasses at room temperature, it gave a median 0.8 of the measured value, and 0.65 to 1.1 for eight in ten. About a quarter of those were measured as diffusivities, which we multiplied by our own heat capacities. For 19 oxide and nitride films the median was 0.8 too, but that range was 0.5 to 1.6, and it predicted the changes between one laboratory's films no better than assuming none. In–Zn and In–Ga–Zn oxides read 0.45 to 0.75, and no oxide of Hf or Zr could be checked. Other temperatures are nearly unchecked, and the cold values can be much lower still, as Si₃N₄'s was at 100 K.", "at_300_k_w_per_m_k": 1.25, "along_x_y_and_z_at_300_k_w_per_m_k": [1.21, 1.23, 1.31], "by_temperature_w_per_m_k": {"100 K": 0.526, "150 K": 0.799, "200 K": 0.999, "250 K": 1.14, "300 K": 1.25, "400 K": 1.38, "500 K": 1.46, "600 K": 1.51}}, "dielectric_response": {"method": "Perturbation theory in r²SCAN+rVV10 by our DFT code, on a shifted 2×2×2 mesh, with the ions' part from the harmonic modes at Γ. One soft mode can dominate that part in a cell.", "known_error": "These weren't themselves checked against measurements. In 356 oxide cells both constants were a median 2% above those of a method in VASP, whose static constant erred by about 25% against measured oxides. That one was 1.6 to 1.8 times too high for five of nine films with much La or Zr, and only 0.4 to 0.6 of the four highest measured constants, those of Nb₂O₅, SrTa₂O₆, LaLuO₃ and a bismuth borate.", "electronic_dielectric_constant": 3.05, "static_dielectric_constant": 9.81, "mean_born_charges_e": {"Al": 2.65, "Ca": 2.39, "N": -2.18, "O": -1.92, "Si": 3.11}}, "run_times": ["r²SCAN+rVV10 relaxation, perturbation theory with a field and Allen–Feldman sums in our DFT code (99 atoms): 434 s on 16 vCPUs (AMD EPYC)."]}